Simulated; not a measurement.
{"formula": "Ni2Pd8Ag", "space_group": "C2/m", "property": "orbital make-up of the electronic states", "method": {"name": "r²SCAN, with Löwdin's projections of the states", "program": "our DFT code", "known_error": "In our tests on 61 crystals, our DFT code and VASP agreed within 0.05 eV on a centre and 1 point on a share nine times in ten, but another choice of orbitals often changes a share by 10 to 60% of itself, and typically moves a centre by 0.1 eV, or by 0.3 for an early metal's d and 0.7 for a metal's p."}, "notes": ["Our DFT code projects the states on free atoms' orbitals, made orthogonal by Löwdin's method, and our own script averages over energy, so counts and shares are approximate.", "A shell's centre is the mean energy of the middle 80% of its filled states, over all its element's atoms, and its marks are the means around their 10% and 90% points. Its count includes its share of the bonds, so a formally empty shell has one too.", "Energies are from the Fermi level, and states are counted down to −12 eV. A shell may have gaps between its marks, so its centre is a mean and needn't be a level. Weight in a distant band can pull a mark far out, and the centre too.", "Densities of states are of both spins, and are converged to about 5%, except beside narrow peaks and in dips. Those at the Fermi level are averaged over about 0.1 eV, so beside a steep edge they take in its tail.", "The rest of the states lies in shells that aren't named, such as most elements' outer s, or in no orbital, as between the atoms. Most metals' empty p shells aren't projected on, so their neighbours' counts and shares take in part of that weight.", "The remaining notes are on the crystal's structure and ground state.", "r²SCAN can give a metal moments that are too large, or that the real one lacks, and can choose the wrong order."], "values": {"filled_shells": {"Ni 3d": {"electrons_per_atom": 8.6, "centre_eV": -2.35, "lower_mark_eV": -4.3, "upper_mark_eV": -0.7}, "Pd 4d": {"electrons_per_atom": 9.3, "centre_eV": -2.58, "lower_mark_eV": -4.7, "upper_mark_eV": -0.6}, "Ag 4d": {"electrons_per_atom": 9.8, "centre_eV": -4.33, "lower_mark_eV": -5.3, "upper_mark_eV": -2.0}}, "states_at_the_fermi_level_per_eV_per_atom": 0.69, "mean_states_per_eV_per_atom_in_ranges_from_the_fermi_level": {"−1.5 to 0 eV": 1.7, "−0.3 to 0 eV": 0.97, "0 to 0.3 eV": 0.67, "0 to 1.5 eV": 0.48}, "shares_at_the_fermi_level_percent": {"Pd 4d": 70, "Ni 3d": 16, "Ag 4d": 1, "the rest": 13}, "states_at_the_fermi_level_per_eV_per_atom_of_its_element": {"Ni 3d": 0.63, "Pd 4d": 0.67, "Ag 4d": 0.088}}, "structure": {"cell": {"a": 13.908, "b": 3.886, "c": 6.184, "beta": 106.86}, "sites": [["Ni", "4i", 0.2722, 0, 0.3592], ["Pd", "4i", 0.099, 0, 0.4661], ["Pd", "4i", 0.1838, 0, 0.9194], ["Pd", "4i", 0.3543, 0, 0.7941], ["Pd", "4i", 0.452, 0, 0.2747], ["Ag", "2a", 0, 0, 0]], "relaxed_in": "r²SCAN", "starting_structure": "a calculated one from the Alexandria database"}, "ground_state": {"method": "r²SCAN", "program": "our DFT code", "energy_above_hull_meV_per_atom": 23, "magnetic_order": "ferromagnetic"}, "notes_on_the_results": {"notes": ["Within 1.5 eV of the Fermi level the density of states, per eV and atom and averaged over about 0.1 eV, is highest (2.05) at −1.15 eV. Within 1.5 eV of the Fermi level it is lowest (0.25) at the upper end of that range."]}, "run_times": {"this_property": ["Our DFT code, r²SCAN single point with density of states (11 atoms, 600 k-points, 3,564-point k-mesh for the density of states, spin-polarised): 3.8 min on 16 vCPUs (AMD EPYC)."]}}